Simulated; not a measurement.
{"formula": "La2YP2", "space_group": "P4/mbm", "property": "magnetic moments under pressure", "method": {"name": "r²SCAN+rVV10, from cells of slightly less and more volume with the shape and atoms relaxed, at 0 K", "program": "dft", "known_error": "In our tests of r²SCAN on three strongly magnetic metals, the net moment's fall with pressure was within 12% of the measured one in two of them, but three times too small in YFe₂, and in 29 crystals whose d ln m/d ln V was 1 or more, another meta-GGA found no magnetic order in half, and typically differed by a factor of two in the rest."}, "caution": "The crystal's structure or ground state is in some doubt; see the notes after the results.", "values": {"log_moment_slope_with_log_volume": 3.81, "hydrostatic_bulk_modulus_GPa": 74.3}, "structure": {"cell": {"a": 7.87, "c": 4.112}, "sites": [["La", "4g", 0.1478, 0.6478, 0], ["Y", "2b", 0, 0, 0.5], ["P", "4h", 0.3381, 0.8381, 0.5]], "relaxed_in": "r²SCAN+rVV10", "starting_structure": "a calculated one from the Alexandria database"}, "ground_state": {"method": "r²SCAN+rVV10", "program": "dft", "energy_above_hull_meV_per_atom": 43, "magnetic_order": "ferromagnetic", "kind_of_order_is_decided_in_this_method": false}, "notes_on_the_results": {"notes": ["With 2% less and more volume (steps of 0.02 in ln V), and the shape and atoms relaxed, in the same magnetic order, the pressure changes by +1.54 and −1.43 GPa, which is a bulk modulus of 74.3 GPa. Each 1% of volume changes a by 0.32% and c by 0.36%.", "The integral of the spin density's size, which is 0.10 μB per atom, changes by −8.35% when squeezed and by +6.87% when stretched, so d ln m/d ln V is 3.81. The net moment changes by −0.038 and +0.031 μB per formula unit.", "The remaining notes are on the crystal's structure and ground state.", "The magnetic order is undecided, since the lowest states are too close to rank with confidence. DFT often gives a metal weak moments that the real one lacks, so this one's may not be real."]}, "run_times": {"this_property": ["r²SCAN+rVV10 relaxation in a fixed cell, 5 runs (10 atoms, 350 k-points, spin-polarised): from 14 s (1 step) to 39 s (4 steps) on 16 vCPUs, summing to 2.4 min."]}}